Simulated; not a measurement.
{"formula": "Sr2SiO4", "space_group": "P2_1/c", "property": "surface energy and band edges", "of": {"face": "(1 0 -1)", "termination": "2 O, with O at 0.95 Å beneath it as cut"}, "method": {"name": "r²SCAN on a slab, with HSE06 for the band edges that are marked so", "program": "dft", "known_error": "In our tests on ten faces, ionisation energies were on average 0.4 eV off in HSE06 and 0.8 in r²SCAN, and up to 1.1 and 1.7 too low (MgO), and seven faces' affinities 0.3 and 0.4 eV off on average, and up to 0.9 and 1.2; the surface energy is untested."}, "notes": ["The band edges are the crystal's own, and leave out the face's states in the gap.", "The cut parts a slightly buckled plane of atoms, and a face that ends in the whole plane can have very different values.", "The cut breaks 26.0 Sr–O (2.52 to 3.13 Å) bonds per nm², for the two new faces together.", "The slab is bare and stoichiometric. A learned potential (PET-OMat) chose its cut and starting positions, from which r²SCAN relaxed it, with its middle held. A reconstruction may have been missed.", "The remaining notes are on the crystal's structure and ground state.", "The gap in r²SCAN is typically 20 to 30% too narrow, by our tests."], "caution": "Some of these results are doubtful; see the notes after them.", "structure": {"cell": {"a": 5.673, "b": 7.089, "c": 11.01, "beta": 117.85}, "sites": [["Sr", "4e", 0.0296, 0.0003, 0.3026], ["Sr", "4e", 0.3135, 0.1579, 0.0767], ["Si", "4e", 0.3395, 0.7212, 0.0813], ["O", "4e", 0.155, 0.6774, 0.6412], ["O", "4e", 0.2429, 0.6816, 0.4292], ["O", "4e", 0.2909, 0.0042, 0.5698], ["O", "4e", 0.3459, 0.2308, 0.8221]], "relaxed_in": "r²SCAN", "starting_structure": "a calculated one from the Materials Project", "slab": {"atoms": 84, "thickness_A": 17.0, "surface_cell": {"a": 7.09, "b": 9.75, "gamma": 90.0}}}, "values": {"surface_energy_J_per_m2": 0.92, "ionisation_energy_eV": 5.67, "electron_affinity_eV": 0.27, "ionisation_energy_hse06_eV": 6.42, "electron_affinity_hse06_eV": 0.08, "gap_at_face_eV": 4.02, "filled_surface_states_above_valence_top_eV": 0.2, "empty_surface_states_below_conduction_bottom_eV": 1.18, "tensile_surface_stress_averaged_over_directions_N_per_m": -0.3, "outer_atoms_move_out_from_slab_middle_A": {"O": {"least": -0.16, "greatest": -0.05}}}, "ground_state": {"method": "r²SCAN", "program": "dft", "energy_above_hull_meV_per_atom": 0, "magnetic_order": "none"}, "notes_on_the_results": {"notes": ["Relaxing moves Sr atoms by up to 1.2 Å, so the values are of a face that has rearranged, and may no longer end as it was cut.", "The lowest of the face's empty states lies only 1.46 eV under the vacuum level, and so may reach well outside the face."]}, "run_times": {"this_property": ["The learned potential PET-OMat, first guess at the structure, which DFT may not use (28 atoms): 17 s on 4 vCPUs (Intel Xeon).", "The learned potential PET-OMat, screening and relaxations of candidate slabs, 3 runs (at most 128 atoms): from 1.9 min (1 face) to 12 min (14 faces) on 16 vCPUs (Intel Xeon), summing to 16 min.", "r²SCAN relaxation in a fixed cell, 6 runs (cell with vacuum): from 1.8 min (56 atoms, 6 k-points, 6 steps) to 6.9 min (56 atoms, 9 k-points, 6 steps) on 16 vCPUs, summing to 23 min.", "r²SCAN single point, 9 runs (cell with vacuum): from 15 s (56 atoms, 6 k-points) to 77 s (84 atoms, 12 k-points) on 16 vCPUs (AMD EPYC), summing to 5.4 min.", "r²SCAN single point, 3 runs (28 atoms): from 19 s (45 k-points) to 22 s (48 k-points) on 4 vCPUs (AMD EPYC), summing to 63 s.", "r²SCAN single point with band energies, 3 runs (84 atoms, cell with vacuum): from 2.9 min to 3.6 min (both of those: 12 k-points, bands at 22 k-points) on 16 vCPUs, summing to 10 min.", "r²SCAN single point with band energies, 2 runs (28 atoms, bands at 1 k-point): 17 s (18 k-points) and 18 s (24 k-points) on 4 vCPUs (AMD EPYC).", "HSE06 single point, 4 runs: from 53 s (28 atoms, 18 k-points) to 16 min (56 atoms, 4 k-points, cell with vacuum) on 16 vCPUs, summing to 40 min.", "Together these used 25 vCPU-hours.", "These runs were for 3 cuts of its faces together."]}}